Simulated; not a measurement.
{"formula": "LuRhO3", "space_group": "Pnma", "property": "infrared spectrum", "method": {"name": "r²SCAN, from the harmonic vibrations at Γ and the Born charges", "program": "dft", "known_error": "In our tests of r²SCAN on 200 measured infrared and Raman lines of 41 crystals, half of the frequencies were within 1.6% and nine in ten within 7%, soft ones worst, but no intensity was compared with a measurement."}, "notes": ["By symmetry, the optical modes are 7Ag + 5B1g + 7B2g + 5B3g, seen in Raman spectra alone; 9B1u + 7B2u + 9B3u, seen in infrared spectra alone; and 8Au, seen in neither.", "Only a few kinds of bond are examined in naming a mode's motion, so it may also stretch others.", "The lines are at their harmonic, transverse frequencies. Stability away from Γ wasn't calculated. Intensities are areas, averaged over directions and for a mole of the formula as it's written. A relative one has the largest as 100, and is null where symmetry forbids the line. Brackets give the direction of the field that is absorbed. Only the main shares of the kinetic energy are given.", "The remaining notes are on the crystal's structure and ground state.", "In our tests on compounds of Rh, Ir, Pd, Pt or Au with oxygen or a halogen, the gap in r²SCAN was typically 30 to 50% narrower than HSE06's, which may itself be too wide."], "caution": "Some of these results are doubtful; see the notes after them.", "values": {"infrared_active_lines": 25, "strongest_line_cm-1": 617, "its_intensity_km_per_mol": 431, "total_intensity_km_per_mol": 2928, "highest_polar_longitudinal_frequency_cm-1": 670, "lines": [{"frequency_cm-1": 12, "symmetry": "Au", "relative_intensity": null, "raman_active": false, "kinetic_energy": "Lu 65%, O 26%"}, {"frequency_cm-1": 74, "symmetry": "B1g", "relative_intensity": null, "raman_active": true, "kinetic_energy": "Lu 65%, O 35%"}, {"frequency_cm-1": 93, "symmetry": "B2g", "relative_intensity": null, "raman_active": true, "kinetic_energy": "Lu 96%"}, {"frequency_cm-1": 102, "symmetry": "Ag", "relative_intensity": null, "raman_active": true, "kinetic_energy": "Lu 97%"}, {"frequency_cm-1": 104, "symmetry": "B3g", "relative_intensity": null, "raman_active": true, "kinetic_energy": "Lu 92%"}, {"frequency_cm-1": 108, "symmetry": "B3u (∥ a)", "relative_intensity": 2, "raman_active": false, "kinetic_energy": "Lu 82%"}, {"frequency_cm-1": 126, "symmetry": "B2u (∥ b)", "relative_intensity": 30, "raman_active": false, "kinetic_energy": "O 42%, Rh 34%, Lu 25%"}, {"frequency_cm-1": 130, "symmetry": "B1u (∥ c)", "relative_intensity": 0, "raman_active": false, "kinetic_energy": "Lu 79%, Rh 17%"}, {"frequency_cm-1": 135, "symmetry": "Ag", "relative_intensity": null, "raman_active": true, "kinetic_energy": "Lu 94%"}, {"frequency_cm-1": 135, "symmetry": "Au", "relative_intensity": null, "raman_active": false, "kinetic_energy": "Rh 64%, O 18%, Lu 18%"}, {"frequency_cm-1": 147, "symmetry": "B1u (∥ c)", "relative_intensity": 35, "raman_active": false, "kinetic_energy": "Lu 46%, Rh 39%, O 15%"}, {"frequency_cm-1": 164, "symmetry": "B2u (∥ b)", "relative_intensity": 13, "raman_active": false, "kinetic_energy": "Rh 68%, Lu 18%"}, {"frequency_cm-1": 166, "symmetry": "Au", "relative_intensity": null, "raman_active": false, "kinetic_energy": "Rh 77%, O 18%"}, {"frequency_cm-1": 167, "symmetry": "B2g", "relative_intensity": null, "raman_active": true, "kinetic_energy": "Lu 99%"}, {"frequency_cm-1": 175, "symmetry": "B3u (∥ a)", "relative_intensity": 23, "raman_active": false, "kinetic_energy": "Rh 48%, Lu 42%"}, {"frequency_cm-1": 198, "symmetry": "Au", "relative_intensity": null, "raman_active": false, "kinetic_energy": "O 73%, Rh 17%", "motion": "stretches Lu–O"}, {"frequency_cm-1": 218, "symmetry": "B2u (∥ b)", "relative_intensity": 13, "raman_active": false, "kinetic_energy": "O 66%, Rh 32%"}, {"frequency_cm-1": 235, "symmetry": "B3u (∥ a)", "relative_intensity": 0, "raman_active": false, "kinetic_energy": "Rh 88%"}, {"frequency_cm-1": 239, "symmetry": "B1g", "relative_intensity": null, "raman_active": true, "kinetic_energy": "O 68%, Lu 32%", "motion": "stretches Lu–O"}, {"frequency_cm-1": 241, "symmetry": "B3g", "relative_intensity": null, "raman_active": true, "kinetic_energy": "O 92%", "motion": "stretches Lu–O"}, {"frequency_cm-1": 253, "symmetry": "B3u (∥ a)", "relative_intensity": 0, "raman_active": false, "kinetic_energy": "Rh 68%, Lu 17%"}, {"frequency_cm-1": 254, "symmetry": "B1u (∥ c)", "relative_intensity": 6, "raman_active": false, "kinetic_energy": "Rh 85%"}, {"frequency_cm-1": 263, "symmetry": "B1u (∥ c)", "relative_intensity": 4, "raman_active": false, "kinetic_energy": "O 70%, Rh 28%", "motion": "stretches Lu–O"}, {"frequency_cm-1": 265, "symmetry": "B2u (∥ b)", "relative_intensity": 4, "raman_active": false, "kinetic_energy": "Rh 96%"}, {"frequency_cm-1": 274, "symmetry": "Ag", "relative_intensity": null, "raman_active": true, "kinetic_energy": "O 96%", "motion": "stretches Lu–O"}, {"frequency_cm-1": 278, "symmetry": "Au", "relative_intensity": null, "raman_active": false, "kinetic_energy": "Rh 97%"}, {"frequency_cm-1": 283, "symmetry": "B1u (∥ c)", "relative_intensity": 4, "raman_active": false, "kinetic_energy": "Rh 66%, O 20%"}, {"frequency_cm-1": 296, "symmetry": "B3u (∥ a)", "relative_intensity": 15, "raman_active": false, "kinetic_energy": "O 92%", "motion": "stretches Lu–O"}, {"frequency_cm-1": 328, "symmetry": "B2g", "relative_intensity": null, "raman_active": true, "kinetic_energy": "O 98%", "motion": "stretches Lu–O"}, {"frequency_cm-1": 361, "symmetry": "Ag", "relative_intensity": null, "raman_active": true, "kinetic_energy": "O 98%", "motion": "stretches Lu–O"}, {"frequency_cm-1": 407, "symmetry": "B2g", "relative_intensity": null, "raman_active": true, "kinetic_energy": "O 99%"}, {"frequency_cm-1": 438, "symmetry": "B3u (∥ a)", "relative_intensity": 18, "raman_active": false, "kinetic_energy": "O 88%", "motion": "stretches Lu–O"}, {"frequency_cm-1": 453, "symmetry": "B1g", "relative_intensity": null, "raman_active": true, "kinetic_energy": "O 97%", "motion": "stretches Lu–O"}, {"frequency_cm-1": 477, "symmetry": "Ag", "relative_intensity": null, "raman_active": true, "kinetic_energy": "O 98%", "motion": "stretches Lu–O"}, {"frequency_cm-1": 480, "symmetry": "B1u (∥ c)", "relative_intensity": 3, "raman_active": false, "kinetic_energy": "O 89%"}, {"frequency_cm-1": 489, "symmetry": "B3g", "relative_intensity": null, "raman_active": true, "kinetic_energy": "O 99%", "motion": "stretches Lu–O"}, {"frequency_cm-1": 510, "symmetry": "Ag", "relative_intensity": null, "raman_active": true, "kinetic_energy": "O 99%", "motion": "stretches Lu–O"}, {"frequency_cm-1": 512, "symmetry": "B2g", "relative_intensity": null, "raman_active": true, "kinetic_energy": "O 98%", "motion": "stretches Lu–O"}, {"frequency_cm-1": 515, "symmetry": "B2u (∥ b)", "relative_intensity": 4, "raman_active": false, "kinetic_energy": "O 92%", "motion": "stretches Rh–O"}, {"frequency_cm-1": 528, "symmetry": "Au", "relative_intensity": null, "raman_active": false, "kinetic_energy": "O 89%", "motion": "stretches Lu–O"}, {"frequency_cm-1": 537, "symmetry": "B3u (∥ a)", "relative_intensity": 95, "raman_active": false, "kinetic_energy": "O 89%", "motion": "stretches Rh–O"}, {"frequency_cm-1": 549, "symmetry": "B1u (∥ c)", "relative_intensity": 5, "raman_active": false, "kinetic_energy": "O 96%", "motion": "stretches Lu–O and Rh–O"}, {"frequency_cm-1": 551, "symmetry": "B2g", "relative_intensity": null, "raman_active": true, "kinetic_energy": "O 100%", "motion": "stretches Lu–O"}, {"frequency_cm-1": 554, "symmetry": "Au", "relative_intensity": null, "raman_active": false, "kinetic_energy": "O 86%", "motion": "stretches Rh–O"}, {"frequency_cm-1": 560, "symmetry": "B2u (∥ b)", "relative_intensity": 87, "raman_active": false, "kinetic_energy": "O 88%", "motion": "stretches Rh–O"}, {"frequency_cm-1": 567, "symmetry": "Au", "relative_intensity": null, "raman_active": false, "kinetic_energy": "O 86%", "motion": "stretches Rh–O"}, {"frequency_cm-1": 568, "symmetry": "B1u (∥ c)", "relative_intensity": 88, "raman_active": false, "kinetic_energy": "O 82%, Rh 18%", "motion": "stretches Rh–O"}, {"frequency_cm-1": 568, "symmetry": "B3u (∥ a)", "relative_intensity": 2, "raman_active": false, "kinetic_energy": "O 91%", "motion": "stretches Lu–O"}, {"frequency_cm-1": 586, "symmetry": "B2u (∥ b)", "relative_intensity": 59, "raman_active": false, "kinetic_energy": "O 81%, Rh 18%", "motion": "stretches Rh–O"}, {"frequency_cm-1": 597, "symmetry": "B1g", "relative_intensity": null, "raman_active": true, "kinetic_energy": "O 100%", "motion": "stretches Rh–O"}, {"frequency_cm-1": 599, "symmetry": "B3g", "relative_intensity": null, "raman_active": true, "kinetic_energy": "O 100%", "motion": "stretches Rh–O"}, {"frequency_cm-1": 602, "symmetry": "B1u (∥ c)", "relative_intensity": 67, "raman_active": false, "kinetic_energy": "O 96%", "motion": "stretches Lu–O and Rh–O"}, {"frequency_cm-1": 608, "symmetry": "B3g", "relative_intensity": null, "raman_active": true, "kinetic_energy": "O 100%", "motion": "stretches Rh–O"}, {"frequency_cm-1": 609, "symmetry": "Ag", "relative_intensity": null, "raman_active": true, "kinetic_energy": "O 100%", "motion": "stretches Rh–O"}, {"frequency_cm-1": 614, "symmetry": "B2g", "relative_intensity": null, "raman_active": true, "kinetic_energy": "O 100%", "motion": "stretches Rh–O"}, {"frequency_cm-1": 614, "symmetry": "B1g", "relative_intensity": null, "raman_active": true, "kinetic_energy": "O 100%", "motion": "stretches Rh–O"}, {"frequency_cm-1": 617, "symmetry": "B3u (∥ a)", "relative_intensity": 100, "raman_active": false, "kinetic_energy": "O 88%", "motion": "stretches Lu–O and Rh–O"}]}, "structure": {"cell": {"a": 5.687, "b": 7.514, "c": 5.176}, "sites": [["Lu", "4c", 0.0846, 0.25, 0.4688], ["Rh", "4a", 0, 0, 0], ["O", "4c", 0.4426, 0.25, 0.6414], ["O", "8d", 0.1883, 0.5655, 0.6754]], "relaxed_in": "r²SCAN", "starting_structure": "a calculated one from the Materials Project"}, "ground_state": {"method": "r²SCAN", "program": "dft", "energy_above_hull_meV_per_atom": 0, "magnetic_order": "none"}, "notes_on_the_results": {"notes": ["The second strongest line, at 537 cm⁻¹, is 95% as strong as the strongest, so a small error could make them change places.", "The Born charges, as means over directions and each element's atoms, are 4.00 for Lu, 1.95 for Rh and −1.98 for O. A line's dipole needn't follow from the mean Born charges, since their principal values run from 1.36 to 2.63 for Rh and from −3.15 to −0.88 for O.", "The lowest vibration at Γ, at 12 cm⁻¹, is too near zero to tell whether the crystal would distort."]}, "run_times": {"this_property": ["r²SCAN DFPT Γ-point phonons, permittivity and Born charges with their ground state (20 atoms, 96 k-points, further k-points of its own for the field's response): 3.2 min on 16 vCPUs (Intel Xeon)."]}}